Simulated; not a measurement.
{"formula": "CoSc2TiO6", "space_group": "R3", "property": "lattice thermal conductivity", "of": {"temperature_K": 600}, "method": {"name": "the phonons' Boltzmann equation with three-phonon, four-phonon and isotope scattering but none by spins, and wave-like tunnelling between branches, on forces from r²SCAN+U", "program": "The DFT code, phono3py 4.13 and FourPhonon 1.3, with our own scripts for the force constants", "known_error": "In our test of r²SCAN near 300 K on 7 crystals with such strongly damped phonons, it was typically a factor of 1.4 from the measured value, and mostly too low. None of those was a metal or a magnet, or held hydrogen."}, "notes": ["The crystal is taken as perfectly ordered, and any mixing of its elements on one kind of site, as in a solid solution, would usually lower the conductivity, and greatly if their masses differ widely.", "The conductivity is a mean over directions, for the perfect lattice as it is at 0 K, whether or not that survives to this temperature.", "The force constants were fitted to the forces in 70 randomly displaced supercells, with Born charges found by perturbation theory with PBEsol+U, on the crystal as relaxed in that, with a U of 3.32 eV on Co.", "The forces are those of the antiferromagnetic state that was calculated, at 0 K. Heat that the spins carry is left out, and so is their scattering of phonons. That scattering would lower the lattice's part, above all where the spins are disordered. In our test at 300 K, MnF₂, MnO and MnTe, and NiO and Fe₂O₃ with a U, came out at 0.7 to 1.4 times their measured conductivities, but Cr₂O₃ at 3.4 times.", "The strongest bonds set the cubic forces' share, which says little of a loosely held atom.", "The carriers' medians are weighted by the heat that each mode carries, and that of the free path needn't be the product of the other two. These medians follow whichever modes still carry the heat, so more scattering can raise them.", "Branches are counted from the lowest at each wavevector.", "The phonons' mesh has 1,089 wavevectors, and a listed mode's share of the heat is that of all its equivalent wavevectors together. The modes nearest Γ also stand for the longer waves that the mesh misses, so their shares, and those of the lowest frequencies, depend on the mesh.", "Tunnelling between branches is in the conductivity, and is left out of the shares of the heat and of the medians.", "An element's sites are numbered in the order in which the structure lists them.", "The heat capacity and the diffusivity too are the vibrations' alone.", "Wavevectors q are in the reciprocal axes of the conventional cell.", "The remaining notes are on the crystal's structure and ground state.", "In our tests on oxides, the gap in r²SCAN with a U missed measured ones by 0.5 eV on average, and was about as often too wide as too narrow.", "r²SCAN+U can choose the wrong magnetic order, or give one to a crystal that really has none."], "caution": "Some of these results are doubtful; see the notes after them.", "values": {"conductivity_W_per_m_K": 4.2, "conductivity_by_axis_W_per_m_K": {"a": 4.2, "b": 4.2, "c": 4.0}, "isotopically_pure_conductivity_W_per_m_K": 4.2, "conductivity_in_100_nm_grains_W_per_m_K": 3.3, "conductivity_by_axis_within_one_100_nm_grain_W_per_m_K": {"a": 3.4, "b": 3.4, "c": 3.2}, "frequency_below_which_heat_is_carried_in_100_nm_grains_cm-1": {"50%": 96, "90%": 230}, "percent_of_heat_by_the_lowest_three_branches_in_100_nm_grains": 79, "lattice_thermal_diffusivity_mm2_per_s": 1.2, "isochoric_heat_capacity_MJ_per_m3_K": 3.49, "heat_carriers": {"median_free_path_nm": 21, "median_speed_km_per_s": 4.0, "median_lifetime_ps": 4.1, "percent_of_heat_capacity_that_carries_half_the_heat": 0.51}, "frequency_below_which_heat_is_carried_cm-1": {"50%": 79, "90%": 205}, "percent_of_heat_by_frequency_cm-1": {"0 to 50": 21, "50 to 100": 43, "100 to 150": 19, "150 to 200": 6, "200 to 250": 4, "250 to 300": 1, "300 to 350": 1, "over 350": 4}, "percent_of_heat_by_branch": {"1": 24, "2": 36, "3": 24, "4": 2, "5": 2, "6": 2, "7 to 30": 10}, "modes_that_carry_the_most_heat": [{"branch": 3, "at": "q = (1/11, 0, 0)", "equivalent_wavevectors": 6, "frequency_cm-1": 56, "speed_km_per_s": 8.3, "lifetime_ps": 11, "percent_of_heat": 7.4}, {"branch": 2, "at": "q = (1/11, 0, 1/3)", "equivalent_wavevectors": 6, "frequency_cm-1": 46, "speed_km_per_s": 4.3, "lifetime_ps": 24, "percent_of_heat": 4.6}, {"branch": 2, "at": "q = (1/11, 0, 0)", "equivalent_wavevectors": 6, "frequency_cm-1": 29, "speed_km_per_s": 4.1, "lifetime_ps": 23, "percent_of_heat": 3.9}, {"branch": 1, "at": "q = (0, 1/11, 1/3)", "equivalent_wavevectors": 6, "frequency_cm-1": 45, "speed_km_per_s": 4.3, "lifetime_ps": 19, "percent_of_heat": 3.7}, {"branch": 1, "at": "q = (1/11, 0, 0)", "equivalent_wavevectors": 6, "frequency_cm-1": 26, "speed_km_per_s": 4.2, "lifetime_ps": 21, "percent_of_heat": 3.6}, {"branch": 3, "at": "q = (0, 0, 1/3)", "equivalent_wavevectors": 2, "frequency_cm-1": 60, "speed_km_per_s": 7.4, "lifetime_ps": 12, "percent_of_heat": 3.0}, {"branch": 2, "at": "q = (0, 1/11, 1/3)", "equivalent_wavevectors": 6, "frequency_cm-1": 45, "speed_km_per_s": 4.3, "lifetime_ps": 14, "percent_of_heat": 2.6}, {"branch": 3, "at": "q = (1/11, 0, 1/3)", "equivalent_wavevectors": 6, "frequency_cm-1": 81, "speed_km_per_s": 7.6, "lifetime_ps": 4.3, "percent_of_heat": 2.6}], "heat_capacity_weighted_anharmonic_linewidth_percent_of_frequency": 4.7, "cubic_forces_at_classical_thermal_displacements_percent_of_harmonic": 21, "four_phonon_percent_of_heat_carrying_phonons_scattering": 11, "tunnelling_percent_of_conductivity": 20}, "structure": {"cell": {"a": 5.218, "c": 14.017}, "sites": [["Co", "3a", 0, 0, 0], ["Sc", "3a", 0, 0, 0.2162], ["Sc", "3a", 0, 0, 0.7144], ["Ti", "3a", 0, 0, 0.5065], ["O", "9b", 0.0029, 0.7104, 0.6072], ["O", "9b", 0.0066, 0.3671, 0.7787]], "relaxed_in": "r²SCAN+U (U = 2.3 eV on Co and 1.4 eV on Ti)", "starting_structure": "a calculated one from the Alexandria database"}, "ground_state": {"method": "r²SCAN+U", "program": "dft", "energy_above_hull_meV_per_atom": 22, "magnetic_order": "antiferromagnetic"}, "notes_on_the_results": {"notes": ["The conductivity would be 10% higher without four-phonon scattering, and unchanged in the relaxation-time approximation.", "Our own correction for the longest sound waves, which phono3py's mesh samples poorly, gives 12% of the conductivity.", "The grains' walls are taken to scatter every phonon. The conductivity in grains includes 0.84 W/(m K) of tunnelling, which was calculated again with the walls' scattering added to the modes' widths. The values by axis within one grain include tunnelling.", "Tunnelling isn't calculated again for the mean values without four-phonon scattering and with one isotope of each element, but is held at 0.84 W/(m K).", "By the fitted force constants, the lowest optical mode at Γ is 161 cm⁻¹, moving the atoms mostly along c, with 63% of its kinetic energy on Co, 17% on Sc (13% on Sc2) and 12% on O; and the lowest mode of the waves that double the cell, at q = (0, 1/2, 1), is 121 cm⁻¹, with 34% of its kinetic energy on Sc (18% on Sc1 and 16% on Sc2), 33% on Co, 18% on O and 14% on Ti. A mode can be low because its atoms are heavy, so these shares needn't show which atom is held most loosely.", "At 600 K its phonons are strongly damped. Heat then also shifts their frequencies, which is left out, and can change the value by a third or more.", "A separate calculation of its harmonic spectrum, by frozen waves, found no imaginary mode at its own wavevectors."]}, "run_times": {"this_property": ["Drawing of randomly displaced supercells: 2 s on 4 vCPUs (Intel Xeon).", "r²SCAN+U single point, 74 runs (spin-polarised): from 15 s (60 atoms, 6 k-points) to 3.9 min (100 atoms, 4 k-points) on 16 vCPUs, summing to 72 min.", "PBEsol+U single point, 4 runs (20 atoms, spin-polarised): from 9 s (32 k-points, light settings) to 11 s (49 k-points) on 4 vCPUs (Intel Xeon), summing to 39 s.", "PBEsol+U single point (20 atoms, 196 k-points, spin-polarised): 14 s on 16 vCPUs (Intel Xeon).", "PBEsol+U search for the lowest filling of the orbitals, 2 runs (20 atoms, 16 k-points, spin-polarised, light settings): 7 to 39 s each on 4 vCPUs (Intel Xeon).", "PBEsol+U relaxation (20 atoms, 49 k-points, spin-polarised, 6 steps): 6 s on 16 vCPUs (AMD EPYC).", "PBEsol+U single point with band energies, 2 runs (20 atoms, 196 k-points, spin-polarised): 14 s (bands at 24 k-points) and 29 s (bands at 48 k-points) on 16 vCPUs (Intel Xeon).", "PBEsol+U DFPT permittivity and Born charges with their ground state (20 atoms, 81 k-points, spin-polarised): 4.1 min on 16 vCPUs (Intel Xeon).", "phono3py and FourPhonon, phonon Boltzmann transport with three-phonon scattering and randomly sampled four-phonon processes, after a fit of force constants to given forces (10 atoms, 1,089 three-phonon q-points): 4.5 min on 16 vCPUs (Intel Xeon).", "Together these used 22 vCPU-hours."]}}